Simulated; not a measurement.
{"series": "Ions by the loss of H from GaH₃₋ₙMeₙ, in the gas", "what_changes": "the number of H ligands that Me replaces, n", "about": "These values are gathered from the members' own records, and the series may have further members that aren't given here. A pair of members is compared in the methods that have both. The methods disagree on it if two put it in opposite orders, each by more than any stated margin, and it's otherwise too close to tell if one is within that margin. Signs are counted likewise. A percentage is null where the mean size is within the margin. Agreement between methods doesn't show that they're right.", "quantities": [{"quantity": "the threshold at 0 K of dissociative attachment, with the electron on what is lost, in eV", "methods_and_checks": ["A threshold is the least energy that an electron has to bring for the parts at rest, with no barrier or resonance calculated, and a negative one means that the step gives out energy. Single points in PySCF, in a triple-zeta basis with diffuse functions (quadruple zeta for CCSD(T)), on ωB97X-D3(BJ) structures, with a shared spin–orbit shift and, unless the value is vertical, zero-point energy. A member may never have been made. Each ion has the lowest form that any start reached. Other isomers weren't searched for, and may lie lower. Thresholds of attachment aren't checked against measurements."], "members": [{"member": "e⁻ + GaH3 → GaH2 + H⁻", "ωB97M-V": 2.64, "PBE0-D3(BJ)": 2.69, "r²SCAN-D4": 2.63, "B2GP-PLYP-D3(BJ)": 2.85, "CCSD(T)": 2.72}, {"member": "e⁻ + GaH2Me → GaHMe + H⁻", "ωB97M-V": 2.65, "PBE0-D3(BJ)": 2.7, "r²SCAN-D4": 2.63, "B2GP-PLYP-D3(BJ)": 2.85, "CCSD(T)": 2.73}, {"member": "e⁻ + GaHMe2 → GaMe2 + H⁻", "ωB97M-V": 2.66, "PBE0-D3(BJ)": 2.7, "r²SCAN-D4": 2.64, "B2GP-PLYP-D3(BJ)": 2.84, "CCSD(T)": 2.74}], "agreement": {"margin": 0.05, "all methods": {"on_each_member's_sign": {"agree": 3, "disagree": 0}, "on_each_pair's_order": {"agree": 0, "disagree": 0, "too_close_to_tell": 3}}, "PBE0-D3(BJ) against ωB97M-V": {"on_each_member's_sign": {"agree": 3, "disagree": 0}, "on_each_pair's_order": {"agree": 0, "disagree": 0, "too_close_to_tell": 3}, "mean_difference": 0.0467, "mean_absolute_difference_as_percent_of_the_mean_size": 1.8, "mean_absolute_difference_in_changes_between_members_as_percent_of_their_mean_size": null}, "r²SCAN-D4 against ωB97M-V": {"on_each_member's_sign": {"agree": 3, "disagree": 0}, "on_each_pair's_order": {"agree": 0, "disagree": 0, "too_close_to_tell": 3}, "mean_difference": -0.0167, "mean_absolute_difference_as_percent_of_the_mean_size": 0.6, "mean_absolute_difference_in_changes_between_members_as_percent_of_their_mean_size": null}, "B2GP-PLYP-D3(BJ) against ωB97M-V": {"on_each_member's_sign": {"agree": 3, "disagree": 0}, "on_each_pair's_order": {"agree": 0, "disagree": 0, "too_close_to_tell": 3}, "mean_difference": 0.197, "mean_absolute_difference_as_percent_of_the_mean_size": 7.4, "mean_absolute_difference_in_changes_between_members_as_percent_of_their_mean_size": null}, "CCSD(T) against ωB97M-V": {"on_each_member's_sign": {"agree": 3, "disagree": 0}, "on_each_pair's_order": {"agree": 0, "disagree": 0, "too_close_to_tell": 3}, "mean_difference": 0.08, "mean_absolute_difference_as_percent_of_the_mean_size": 3.0, "mean_absolute_difference_in_changes_between_members_as_percent_of_their_mean_size": null}}}, {"quantity": "the threshold at 0 K of dissociative ionisation, in eV", "methods_and_checks": ["A threshold is the least energy that an electron has to bring for the parts at rest, with no barrier or resonance calculated, and a negative one means that the step gives out energy. Single points in PySCF, in a triple-zeta basis with diffuse functions (quadruple zeta for CCSD(T)), on ωB97X-D3(BJ) structures, with a shared spin–orbit shift and, unless the value is vertical, zero-point energy. A member may never have been made. Each ion has the lowest form that any start reached. Other isomers weren't searched for, and may lie lower. The check that follows covers only the members that are marked as within it. On 16 measured thresholds of dissociative ionisation (of halomethanes, three hydrides and three carbonyls), ωB97M-V is off by a mean of 0.25 eV (2.1%), which passes the limit of 3% that was set beforehand, as do its trends."], "members": [{"member": "e⁻ + GaH3 → GaH2⁺ + H + 2 e⁻", "ωB97M-V": 10.36, "PBE0-D3(BJ)": 10.32, "r²SCAN-D4": 10.47, "B2GP-PLYP-D3(BJ)": 10.31, "CCSD(T)": 10.44}, {"member": "e⁻ + GaH2Me → GaHMe⁺ + H + 2 e⁻", "ωB97M-V": 9.8, "PBE0-D3(BJ)": 9.71, "r²SCAN-D4": 9.85, "B2GP-PLYP-D3(BJ)": 9.73, "CCSD(T)": 9.89}, {"member": "e⁻ + GaHMe2 → GaMe2⁺ + H + 2 e⁻", "ωB97M-V": 9.3, "PBE0-D3(BJ)": 9.19, "r²SCAN-D4": 9.32, "B2GP-PLYP-D3(BJ)": 9.22, "CCSD(T)": 9.41}], "agreement": {"margin": 0.05, "all methods": {"on_each_member's_sign": {"agree": 3, "disagree": 0}, "on_each_pair's_order": {"agree": 3, "disagree": 0}}, "PBE0-D3(BJ) against ωB97M-V": {"on_each_member's_sign": {"agree": 3, "disagree": 0}, "on_each_pair's_order": {"agree": 3, "disagree": 0}, "mean_difference": -0.08, "mean_absolute_difference_as_percent_of_the_mean_size": 0.8, "mean_absolute_difference_in_changes_between_members_as_percent_of_their_mean_size": 6.6}, "r²SCAN-D4 against ωB97M-V": {"on_each_member's_sign": {"agree": 3, "disagree": 0}, "on_each_pair's_order": {"agree": 3, "disagree": 0}, "mean_difference": 0.06, "mean_absolute_difference_as_percent_of_the_mean_size": 0.6, "mean_absolute_difference_in_changes_between_members_as_percent_of_their_mean_size": 8.5}, "B2GP-PLYP-D3(BJ) against ωB97M-V": {"on_each_member's_sign": {"agree": 3, "disagree": 0}, "on_each_pair's_order": {"agree": 3, "disagree": 0}, "mean_difference": -0.0667, "mean_absolute_difference_as_percent_of_the_mean_size": 0.7, "mean_absolute_difference_in_changes_between_members_as_percent_of_their_mean_size": 2.8}, "CCSD(T) against ωB97M-V": {"on_each_member's_sign": {"agree": 3, "disagree": 0}, "on_each_pair's_order": {"agree": 3, "disagree": 0}, "mean_difference": 0.0933, "mean_absolute_difference_as_percent_of_the_mean_size": 1.0, "mean_absolute_difference_in_changes_between_members_as_percent_of_their_mean_size": 2.8}}}, {"quantity": "the threshold at 0 K of dissociative attachment, with the electron on what remains, in eV", "methods_and_checks": ["A threshold is the least energy that an electron has to bring for the parts at rest, with no barrier or resonance calculated, and a negative one means that the step gives out energy. Single points in PySCF, in a triple-zeta basis with diffuse functions (quadruple zeta for CCSD(T)), on ωB97X-D3(BJ) structures, with a shared spin–orbit shift and, unless the value is vertical, zero-point energy. A member may never have been made. Each ion has the lowest form that any start reached. Other isomers weren't searched for, and may lie lower. Thresholds of attachment aren't checked against measurements."], "members": [{"member": "e⁻ + GaH3 → GaH2⁻ + H", "ωB97M-V": 2.22, "PBE0-D3(BJ)": 2.16, "r²SCAN-D4": 2.21, "B2GP-PLYP-D3(BJ)": 2.28, "CCSD(T)": 2.25}, {"member": "e⁻ + GaH2Me → GaHMe⁻ + H", "ωB97M-V": 2.38, "PBE0-D3(BJ)": 2.33, "r²SCAN-D4": 2.37, "B2GP-PLYP-D3(BJ)": 2.4, "CCSD(T)": 2.38}, {"member": "e⁻ + GaHMe2 → GaMe2⁻ + H", "ωB97M-V": 2.44, "PBE0-D3(BJ)": 2.4, "r²SCAN-D4": 2.43, "B2GP-PLYP-D3(BJ)": 2.42, "CCSD(T)": 2.41}], "agreement": {"margin": 0.05, "all methods": {"on_each_member's_sign": {"agree": 3, "disagree": 0}, "on_each_pair's_order": {"agree": 2, "disagree": 0, "too_close_to_tell": 1}}, "PBE0-D3(BJ) against ωB97M-V": {"on_each_member's_sign": {"agree": 3, "disagree": 0}, "on_each_pair's_order": {"agree": 3, "disagree": 0}, "mean_difference": -0.05, "mean_absolute_difference_as_percent_of_the_mean_size": 2.1, "mean_absolute_difference_in_changes_between_members_as_percent_of_their_mean_size": 9.1}, "r²SCAN-D4 against ωB97M-V": {"on_each_member's_sign": {"agree": 3, "disagree": 0}, "on_each_pair's_order": {"agree": 3, "disagree": 0}, "mean_difference": -0.01, "mean_absolute_difference_as_percent_of_the_mean_size": 0.4, "mean_absolute_difference_in_changes_between_members_as_percent_of_their_mean_size": 0.0}, "B2GP-PLYP-D3(BJ) against ωB97M-V": {"on_each_member's_sign": {"agree": 3, "disagree": 0}, "on_each_pair's_order": {"agree": 2, "disagree": 0, "too_close_to_tell": 1}, "mean_difference": 0.02, "mean_absolute_difference_as_percent_of_the_mean_size": 1.4, "mean_absolute_difference_in_changes_between_members_as_percent_of_their_mean_size": 36.4}, "CCSD(T) against ωB97M-V": {"on_each_member's_sign": {"agree": 3, "disagree": 0}, "on_each_pair's_order": {"agree": 2, "disagree": 0, "too_close_to_tell": 1}, "mean_difference": 0.0, "mean_absolute_difference_as_percent_of_the_mean_size": 0.9, "mean_absolute_difference_in_changes_between_members_as_percent_of_their_mean_size": 27.3}}}]}